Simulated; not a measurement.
{"formula": "Ba8Pd2Ag", "space_group": "C2/m", "property": "plasma frequency and Fermi velocity", "method": {"name": "r²SCAN", "program": "The DFT code and BoltzTraP2 26.3.1", "known_error": "In our tests on 28 metals, its plasma frequencies missed the measured ones by 13% in the median and were mostly too high, most of all in the magnets Fe and FeSn, at 1.7 and 2.6 times the measured."}, "notes": ["BoltzTraP2 interpolated the bands from 2151 irreducible k-points. The sums over the Fermi surface are at 300 K, without spin–orbit coupling. The plasma frequency is Drude's, unscreened. All electrons are taken to have one mean free path λ, which isn't calculated. Correlations that make electrons heavier are left out.", "These are the figures of the magnetic order that is given, and can change much with that order."], "caution": "The crystal's structure or ground state is in some doubt; see the notes after the results.", "values": {"plasma_frequency_eV": 1.78, "rms_fermi_velocity_1e5_m_per_s": 3.08, "resistivity_times_mean_free_path_1e-16_ohm_m2": 50.4, "lowest_plasma_frequency_eV": 1.74, "highest_plasma_frequency_eV": 1.84, "resistivity_times_mean_free_path_along_best_axis_1e-16_ohm_m2": 47.3, "resistivity_times_mean_free_path_along_worst_axis_1e-16_ohm_m2": 53.3, "spin_polarisation_of_current_percent": -10}, "structure": {"cell": {"a": 14.626, "b": 11.367, "c": 6.784, "beta": 91.87}, "sites": [["Ba", "4i", 0.1779, 0, 0.7293], ["Ba", "4i", 0.3939, 0, 0.255], ["Ba", "8j", 0.1124, 0.2267, 0.2376], ["Pd", "4i", 0.3902, 0, 0.7556], ["Ag", "2a", 0, 0, 0]], "relaxed_in": "r²SCAN", "starting_structure": "a calculated one from the Alexandria database"}, "ground_state": {"method": "r²SCAN", "program": "dft", "energy_above_hull_meV_per_atom": 59, "magnetic_order": "ferromagnetic", "kind_of_order_is_decided_in_this_method": false}, "notes_on_the_results": {"notes": ["The plasma frequency is 1.84 eV at 17° from [101], 1.75 at 23° from [10−1] and 1.74 along b, with a root mean square of 1.78.", "The resistivity times λ is 47.3 × 10⁻¹⁶ Ω m² at 24° from [101], 50.8 along b and 53.3 at 16° from [10−1], with a harmonic mean of 50.4.", "The mean plasma frequency is 1.19 eV for the majority spin and 1.32 eV for the minority spin, which add in squares. In these sums the two spins have 0.33 and 0.32 states per eV and atom, with root-mean-square velocities of 2.90 and 3.25 × 10⁵ m/s. With one relaxation time, the current's spin polarisation is 10%, in favour of the minority spin.", "The remaining notes are on the crystal's structure and ground state.", "The magnetic order is undecided, since no order with opposed spins was tried. DFT often gives a metal weak moments that the real one lacks, so this one's may not be real."]}, "run_times": {"this_property": ["r²SCAN single point with band energies, 11 runs (11 atoms, 180 k-points, spin-polarised): from 77 s (bands at 44 k-points) to 3.2 min (bands at 788 k-points) on 16 vCPUs (AMD EPYC), summing to 24 min.", "BoltzTraP2, band interpolation and Boltzmann transport, 5 runs (11 atoms): from 2 s (13 bands, 44 irreducible k-points) to 30 s (14 bands, 2,151 irreducible k-points) on 4 vCPUs (AMD EPYC), summing to 42 s.", "Together these used 6.5 vCPU-hours."]}}